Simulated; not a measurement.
{"formula": "Y6As2PTe3", "space_group": "C2/m", "property": "orbital make-up of the electronic states", "method": {"name": "r²SCAN+rVV10, with Löwdin's projections of the states", "program": "our DFT code", "known_error": "In our tests on 61 crystals, our DFT code and VASP agreed within 0.05 eV on a centre and 1 point on a share nine times in ten, but another choice of orbitals often changes a share by 10 to 60% of itself, and typically moves a centre by 0.1 eV, or by 0.3 for an early metal's d and 0.7 for a metal's p."}, "notes": ["Our DFT code projects the states on free atoms' orbitals, made orthogonal by Löwdin's method, and our own script averages over energy, so counts and shares are approximate.", "A shell's centre is the mean energy of the middle 80% of its filled states, over all its element's atoms, and its marks are the means around their 10% and 90% points. Its count includes its share of the bonds, so a formally empty shell has one too.", "Energies are from the Fermi level, and states are counted down to −17 eV. A shell may have gaps between its marks, so its centre is a mean and needn't be a level. Weight in a distant band can pull a mark far out, and the centre too.", "Densities of states are of both spins, and are converged to about 5%, except beside narrow peaks and in dips. Those at the Fermi level are averaged over about 0.1 eV, so beside a steep edge they take in its tail.", "The rest of the states lies in shells that aren't named, such as most elements' outer s, or in no orbital, as between the atoms. Most metals' empty p shells aren't projected on, so their neighbours' counts and shares take in part of that weight.", "The d shell of Y is wide enough to take in part of the neighbours' states, so its weight in the filled states and at the Fermi level can be too high.", "These states are calculated without spin–orbit coupling, which would split Te 5p."], "structure": {"cell": {"a": 18.505, "b": 4.156, "c": 8.522, "beta": 105.25}, "sites": [["Y", "4i", 0.1552, 0, 0.0963], ["Y", "4i", 0.173, 0, 0.5646], ["Y", "4i", 0.4944, 0, 0.7768], ["As", "4i", 0.3335, 0, 0.6675], ["P", "2a", 0, 0, 0], ["Te", "2c", 0, 0, 0.5], ["Te", "4i", 0.3317, 0, 0.1667]], "relaxed_in": "r²SCAN+rVV10", "starting_structure": "a calculated one from the Alexandria database"}, "values": {"filled_shells": {"Y 4d": {"electrons_per_atom": 2.1, "centre_eV": null, "lower_mark_eV": null, "upper_mark_eV": -0.4}, "As 4s": {"electrons_per_atom": 1.5, "centre_eV": -11.39, "lower_mark_eV": -11.6, "upper_mark_eV": -11.0}, "As 4p": {"electrons_per_atom": 4.0, "centre_eV": -3.3, "lower_mark_eV": -4.7, "upper_mark_eV": -2.5}, "P 3p": {"electrons_per_atom": 3.9, "centre_eV": -3.45, "lower_mark_eV": -4.7, "upper_mark_eV": -2.7}, "Te 5s": {"electrons_per_atom": 1.6, "centre_eV": -12.4, "lower_mark_eV": -12.8, "upper_mark_eV": -11.8}, "Te 5p": {"electrons_per_atom": 4.6, "centre_eV": -4.02, "lower_mark_eV": -5.3, "upper_mark_eV": -2.6}}, "states_at_the_fermi_level_per_eV_per_atom": 0.35, "mean_states_per_eV_per_atom_in_ranges_from_the_fermi_level": {"−1.5 to 0 eV": 0.17, "−0.3 to 0 eV": 0.36, "0 to 0.3 eV": 0.32, "0 to 1.5 eV": 0.48}, "shares_at_the_fermi_level_percent": {"Y 4d": 84, "Te 5p": 6, "As 4p": 3, "P 3p": 1, "the rest": 5}, "states_at_the_fermi_level_per_eV_per_atom_of_its_element": {"Y 4d": 0.59, "As 4s": 0.004, "As 4p": 0.065, "P 3p": 0.047, "Te 5s": 0.003, "Te 5p": 0.079}}, "ground_state": {"method": "r²SCAN+rVV10", "program": "our DFT code", "energy_above_hull_meV_per_atom": 12, "magnetic_order": "none"}, "notes_on_the_results": {"notes": ["Part of Y 4d lies far down, among the s bands, which pull its lower mark down to −9.3 eV, and can pull its centre too, which comes out at −3.44 eV, so neither is given as a value.", "Within 1.5 eV of the Fermi level the density of states, per eV and atom and averaged over about 0.1 eV, is highest (0.72) at the upper end of that range. Within 1.5 eV of the Fermi level it is lowest (0.005) at −1.40 eV."]}, "run_times": {"this_property": ["Our DFT code, r²SCAN+rVV10 single point with density of states (12 atoms, 405 k-points, 2,048-point k-mesh for the density of states): 1.9 min on 16 vCPUs (AMD EPYC)."]}}